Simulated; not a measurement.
{"formula": "LaPtIn", "space_group": "P-62m", "property": "surface energy and work function", "of": {"face": "(0 0 0 1)", "terminations": ["Pt2In3, with La3Pt at 2.06 Å beneath it as cut", "La3Pt, with Pt2In3 at 2.06 Å beneath it as cut"]}, "method": {"name": "r²SCAN on a slab", "program": "dft", "known_error": "In our r²SCAN tests, work functions were 0.2 eV too low on average and up to 0.7 (37 faces of 16 crystals), and five elements' mean surface energies within 21% of measurement; compounds' are untested."}, "notes": ["The surface stress is rough: in our test on one face of a metal, it went from 0.8 to 1.9 N/m with the mesh and the thickness.", "The cut breaks 17.2 La–In (3.35 to 3.48 Å), 11.5 La–Pt (3.12 Å) and 5.7 Pt–In (2.82 Å) bonds per nm², for the two new faces together.", "The slab's two sides differ, so its energy and stress are their means, and any pair of numbers is in the order of the terminations.", "The slab is bare and stoichiometric. A learned potential (PET-OMat) chose its cut and starting positions, from which r²SCAN relaxed it, with its middle held. A reconstruction may have been missed, and no other thickness was tried.", "The values leave out spin–orbit coupling."], "caution": "The crystal's structure or ground state is in some doubt; see the notes after the results.", "structure": {"cell": {"a": 7.774, "c": 4.129}, "sites": [["La", "3f", 0.4135, 0, 0], ["Pt", "1a", 0, 0, 0], ["Pt", "2d", "1/3", "2/3", 0.5], ["In", "3g", 0.7535, 0, 0.5]], "relaxed_in": "r²SCAN", "starting_structure": "a calculated one from the Materials Project", "slab": {"atoms": 27, "thickness_A": 12.4, "surface_cell": {"a": 7.77, "b": 7.77, "gamma": 120.0}}}, "values": {"mean_surface_energy_J_per_m2": 1.24, "work_function_eV": [4.12, 2.64], "mean_tensile_surface_stress_averaged_over_directions_N_per_m": 0.9, "outer_atoms_move_out_from_slab_middle_A": [{"Pt": -0.24, "In": 0.07}, {"La": -0.13, "Pt": -0.21}]}, "ground_state": {"method": "r²SCAN", "program": "dft", "energy_above_hull_meV_per_atom": 0, "magnetic_order": "none"}, "notes_on_the_results": {"notes": ["The remaining notes are on the crystal's structure and ground state.", "Learned potentials relaxed some other structures of this formula and put them higher, and DFT didn't calculate them, so one may still be lower."]}, "run_times": {"this_property": ["The learned potential PET-OMat, first guess at the structure, which DFT may not use (9 atoms): 8 s on 4 vCPUs (AMD EPYC).", "The learned potential PET-OMat, screening and relaxations of candidate slabs, 3 runs (at most 112 atoms): from 20 s (1 face) to 2.2 min (10 faces) on 16 vCPUs, summing to 3.3 min.", "r²SCAN relaxation in a fixed cell, 5 runs (cell with vacuum): from 36 s (27 atoms, 25 k-points, 4 steps) to 7.5 min (72 atoms, 15 k-points, 5 steps) on 16 vCPUs (AMD EPYC), summing to 13 min.", "r²SCAN single point, 7 runs: from 29 s (27 atoms, 49 k-points, cell with vacuum) to 8.0 min (72 atoms, 28 k-points, cell with vacuum) on 16 vCPUs (AMD EPYC), summing to 17 min.", "r²SCAN single point, 3 runs (9 atoms): from 39 s (784 k-points) to 2.5 min (1,127 k-points) on 4 vCPUs (AMD EPYC), summing to 5.3 min.", "Together these used 9.4 vCPU-hours.", "These runs were for 5 cuts of its faces together."]}}